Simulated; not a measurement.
{"formula": "AgN2Br", "space_group": "Amm2", "property": "effective masses", "method": {"name": "r²SCAN+rVV10 without spin–orbit coupling or phonons, as the bare bands' conductivity masses, averaged over each edge's carriers at 300 K", "program": "The DFT code and BoltzTraP2 26.3.1", "known_error": "In our tests against HSE06 with spin–orbit coupling, r²SCAN's mean masses were 8% off for the electrons of 12 semiconductors and 13% off for the holes of nine, which were mostly too light."}, "notes": ["The layers lie in the bc plane.", "A carrier's mass is the harmonic mean over directions.", "The distance to the next band is the least at one k-point, among the states within 0.1 eV of the edge.", "Values are capped at 50 mₑ. A heavier mass is only rough, and the interpolation's noise can make it far too light.", "Coordinates of k are in the reciprocal axes of the conventional cell.", "The remaining notes are on the crystal's structure and ground state.", "r²SCAN+rVV10 puts Cu's and Ag's filled d levels too high, so such a compound's gap is typically 0.6 to 1.1 eV too narrow, and can close."], "structure": {"cell": {"a": 5.541, "b": 4.583, "c": 7.673}, "sites": [["Ag", "2a", 0, 0, 0], ["N", "2b", 0.5, 0, 0.2006], ["N", "2b", 0.5, 0, 0.3433], ["Br", "2a", 0, 0, 0.6611]], "relaxed_in": "r²SCAN+rVV10", "starting_structure": "a calculated one from the Alexandria database"}, "values": {"electron_mass_mₑ": 0.41, "electron_masses_by_direction_mₑ": {"along b": 0.27, "along c": 0.3, "along a": 5.1}, "electron_mass_within_layers_mₑ": 0.28, "electron_density_of_states_mass_mₑ": 0.69, "effective_density_of_conduction_states_at_300_K_per_cm3": 1.5e+19, "conduction_bottom_at": "Γ", "distance_to_the_next_conduction_band_eV": 1.13, "hole_mass_mₑ": 0.73, "hole_masses_by_direction_mₑ": {"along c": 0.35, "along b": 0.82, "along a": "over 50"}, "hole_mass_within_layers_mₑ": 0.49, "hole_density_of_states_mass_mₑ": 2.5, "effective_density_of_valence_states_at_300_K_per_cm3": 9.8e+19, "valence_top_at": "zone-boundary point k = (0.5, 0, 0)", "distance_to_the_next_valence_band_eV": 0.08}, "ground_state": {"method": "r²SCAN+rVV10", "program": "dft", "energy_above_hull_meV_per_atom": 98, "magnetic_order": "none"}, "notes_on_the_results": {"notes": ["The valence band comes within 0.02 eV of its top at Γ too.", "Holes, whose edge lies at the zone-boundary point k = (0.5, 0, 0): 0.35 mₑ along c, 0.82 along b and 6300 along a, with a harmonic mean of 0.73. Within the layers the mass runs from 0.35 mₑ along c to 0.82 along b, with a harmonic mean of 0.49. Their band comes within 0.02 eV of that edge at Γ, where the gap counts as direct. Their density-of-states mass, with all bands and valleys, is 2.48 mₑ. At the edge's own wavevector, the next band lies 0.13 eV lower. Among the states within 0.1 eV of the edge, that vertical distance falls to about 0.08 eV.", "The remaining notes are on the crystal's structure and ground state.", "The crystal's relaxation began in space group P1 with 4 atoms in the primitive cell, and ended within 0.03 Å of the higher symmetry of space group Amm2."]}, "run_times": {"this_property": ["r²SCAN+rVV10 single point with band energies, 6 runs (4 atoms, 100 k-points): from 8 s (bands at 1 k-point) to 17 s (bands at 320 k-points) on 4 vCPUs (Intel Xeon), summing to 84 s.", "BoltzTraP2, band interpolation and Boltzmann transport (4 atoms, 3 bands, 794 irreducible k-points): 16 s on 4 vCPUs (AMD EPYC).", "Together these used 6.7 vCPU-minutes."]}}